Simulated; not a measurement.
{"formula": "Rb2YNpTe4", "space_group": "P2/m", "property": "effective masses", "method": {"name": "r²SCAN+rVV10 without spin–orbit coupling or phonons, as the bare bands' conductivity masses, averaged over each edge's carriers at 300 K", "program": "The DFT code and BoltzTraP2 26.3.1", "known_error": "We have no test on magnets or on f bands, whose masses depend strongly on the functional."}, "notes": ["A carrier's mass is the harmonic mean over directions.", "The distance to the next band is the least at one k-point, among the states within 0.1 eV of the edge.", "The moments are held in their order, which a real crystal may have lost at 300 K. Another order, even of nearly the same energy, can halve or double a heavy mass.", "In reality an actinide's 5f bands are much changed by spin–orbit coupling and by correlation, which are left out, so the figures for any edge that is made of them are only a rough guide.", "The remaining notes are on the crystal's structure and ground state.", "A partly filled 5f shell has several states in r²SCAN, and a calculation can end in one that is up to 0.1 eV per atom above the lowest, with another gap and another ranking of the magnetic orders.", "The ground state's moments on neptunium are the spins alone, without the orbital moments that spin–orbit coupling brings. The real moments on neptunium, and their order, may be quite different, or they may vanish.", "With moments on an open 5f shell, the gap in r²SCAN+rVV10 was typically one to two thirds of HSE06's in our tests, both without spin–orbit coupling, which may narrow them.", "With spin–orbit coupling a gap in r²SCAN+rVV10 is usually too narrow, so it needn't be nearer the real one than the gap without.", "r²SCAN+rVV10 can choose the wrong magnetic order, or give one to a crystal that really has none."], "caution": "The crystal's structure or ground state is in some doubt; see the notes after the results.", "structure": {"cell": {"a": 7.876, "b": 4.555, "c": 8.838, "beta": 107.38}, "sites": [["Rb", "1a", 0, 0, 0], ["Rb", "1e", 0.5, 0.5, 0], ["Y", "1f", 0, 0.5, 0.5], ["Np", "1g", 0.5, 0, 0.5], ["Te", "2m", 0.229, 0, 0.7033], ["Te", "2n", 0.2594, 0.5, 0.2948]], "relaxed_in": "r²SCAN+rVV10", "starting_structure": "a calculated one from the Alexandria database"}, "values": {"electron_mass_mₑ": 0.6, "electron_masses_by_direction_mₑ": {"along b": 0.53, "along a": 0.55, "normal to the ab plane": 0.78}, "electron_density_of_states_mass_mₑ": 1.2, "effective_density_of_conduction_states_at_300_K_per_cm3": 3.1e+19, "distance_to_the_next_conduction_band_of_its_spin_eV": 0.0, "hole_mass_mₑ": 1.3, "hole_masses_by_direction_mₑ": {"at 10° from a": 0.66, "along b": 1.7, "at 10° from the normal to the ab plane": 3.5}, "hole_density_of_states_mass_mₑ": 1.3, "effective_density_of_valence_states_at_300_K_per_cm3": 3.9e+19, "distance_to_the_next_valence_band_of_its_spin_eV": 0.0}, "ground_state": {"method": "r²SCAN+rVV10", "program": "dft", "energy_above_hull_meV_per_atom": 3, "magnetic_order": "antiferromagnetic", "kind_of_order_is_decided_in_this_method": false}, "notes_on_the_results": {"notes": ["Two bands of one spin meet at the conduction bottom, to within 5 meV.", "The magnetic cell is twice as large as the crystal's primitive cell. That folds the bands, so the next band can be the same one, brought from another wavevector.", "The remaining notes are on the crystal's structure and ground state.", "Its orders lie further apart than couplings of spins could put them, mostly by their fillings of the 5f orbitals, so the order is in doubt."]}, "run_times": {"this_property": ["r²SCAN+rVV10 single point with band energies, 6 runs (16 atoms, 4×4×4 k-mesh, spin-polarised): from 3.3 min to 7.6 min (both of those: bands at 257 k-points) on 16 vCPUs, summing to 33 min.", "BoltzTraP2, band interpolation and Boltzmann transport (16 atoms, 16 bands, 718 irreducible k-points): 22 s on 4 vCPUs (AMD EPYC).", "Together these used 8.9 vCPU-hours."]}}